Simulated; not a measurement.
{"formula": "Mn3Ti(PO4)4", "space_group": "Pm", "property": "refractive index and optical absorption", "method": {"name": "r²SCAN+U by independent particles, moved to HSE06's gap, without excitons, local fields, phonons or spin–orbit coupling", "program": "dft", "known_error": "We have no test on magnets, and in our tests on 54 other crystals with direct gaps over 1.2 eV, it missed the refractive index measured below the gap by 3% on average."}, "notes": ["HSE06 can hold up moments and open a false gap in a compound that is really a metal, as many with one d electron or a mixed valence are.", "The onsets share the error of HSE06's gap. In our tests on 44 magnetic insulators of 3d metals, HSE06 missed the measured gap, mostly an edge of absorption, by 0.7 eV on average, and was usually too wide.", "Coordinates of k are in the reciprocal axes of the conventional cell.", "The remaining notes are on the crystal's structure and ground state.", "In our tests on oxides, the gap in r²SCAN with a U missed measured ones by 0.5 eV on average, and was about as often too wide as too narrow.", "r²SCAN+U can choose the wrong magnetic order, or give one to a crystal that really has none."], "caution": "Some of these results are doubtful; see the notes after them.", "values": {"refractive_index_at_long_wavelengths": 1.97, "electronic_permittivity": 3.88, "refractive_index_at_589_nm": 1.83, "refractive_index_at_589_nm_by_polarisation": {"at 22° from c": 1.62, "along b": 1.92, "at 22° from a": 1.93}, "birefringence_at_long_wavelengths": 0.22, "birefringence_at_589_nm": 0.31, "abbe_number": null, "onset_of_direct_absorption_at_1_per_μm_eV": 1.61, "onset_above_band_gap_eV": 0.46, "onset_of_direct_absorption_at_10_per_μm_eV": 1.62, "direct_absorption_at_589_nm_per_μm": 0, "efficiency_of_an_ideal_solar_cell_0.5_μm_thick_by_direct_absorption_percent": 8.6}, "structure": {"cell": {"a": 4.877, "b": 5.937, "c": 9.817, "beta": 89.94}, "sites": [["Mn", "1a", 0, 0, 0], ["Mn", "1a", 0.3727, 0, 0.5118], ["Mn", "1b", 0.5087, 0.5, 0.0714], ["Ti", "1b", 0.875, 0.5, 0.565], ["P", "1a", 0.5206, 0, 0.1847], ["P", "1a", 0.8479, 0, 0.6982], ["P", "1b", 0.0214, 0.5, 0.8873], ["P", "1b", 0.2995, 0.5, 0.3837], ["O", "1a", 0.1538, 0, 0.6847], ["O", "1a", 0.2099, 0, 0.1586], ["O", "1a", 0.5735, 0, 0.3352], ["O", "1a", 0.7623, 0, 0.8482], ["O", "1b", 0.069, 0.5, 0.7315], ["O", "1b", 0.2771, 0.5, 0.2304], ["O", "1b", 0.5995, 0.5, 0.4277], ["O", "1b", 0.7107, 0.5, 0.9086], ["O", "2c", 0.1647, 0.2971, 0.9537], ["O", "2c", 0.1405, 0.304, 0.4541], ["O", "2c", 0.6639, 0.2028, 0.1132], ["O", "2c", 0.7126, 0.2067, 0.6232]], "relaxed_in": "r²SCAN+U (U = 1.7 eV on Mn and 1.4 eV on Ti)", "starting_structure": "a calculated one from the Materials Project"}, "ground_state": {"method": "r²SCAN+U", "program": "dft", "energy_above_hull_meV_per_atom": 28, "magnetic_order": "ferrimagnetic", "kind_of_order_is_decided_in_this_method": false}, "notes_on_the_results": {"notes": ["Every transition is moved up by 1.02 eV, which makes the least direct gap 1.61 eV, as in HSE06. The band gap in HSE06 is 1.15 eV, and without phonons nothing is absorbed between the two.", "The transition across r²SCAN+U's least direct gap, at a point near k = (0.49, 0.1, 0.47), is weak: its Kane energy 2|p|²/m is 0.07 eV, as a mean over polarisations. No transition at that point up to 3.0 eV higher has a mean Kane energy of 1 eV. But absorption is strong just above that gap, so the transition across the least direct gap doesn't describe the edge.", "Some polarisation reaches 1 per μm at 1.61 eV, and each has done so by 2.61 eV. But they don't all reach it at once until 2.87 eV.", "Up to 9 eV, the mean ε₂, smoothed by 0.1 eV, has 5 peaks, of which the lowest in energy and the most prominent are 3.5 at 1.7 eV, 1.3 at 2.8 eV, 1.8 at 4.0 eV and 2.2 at 5.3 eV.", "The mean index rises by 0.4841 from 656 to 486 nm, for an Abbe number of 1.7, which doesn't count, since the crystal absorbs at or near those wavelengths.", "Sunlight (AM1.5G) offers 42.4 mA/cm² above the band gap of 1.15 eV, of which a film 500 nm thick on a mirror, with no reflection at its front, absorbs 11.4 by direct transitions. With only the radiative loss of a perfect absorber with that gap, a film's efficiency would be 8.6%. With so indirect a gap a real film also absorbs with a phonon's help, as silicon does, and could be far more efficient. That is as uncertain as the absorption near the edge.", "The shift exceeds the gap that it corrects, so the strength of the absorption near the edge is uncertain. Where that absorption is strong, the index is uncertain too, even at long wavelengths. In a magnet one shift for all transitions is crude, and those within an ion's own shell, which colour many such crystals, are missing.", "The remaining notes are on the crystal's structure and ground state.", "The magnetic order is undecided, since the lowest states are too close to rank with confidence.", "The gap depends on the order: in r²SCAN+U and on the same k-points, another state, with opposed spins and no net moment, has a gap that is 0.15 eV wider."]}, "run_times": {"this_property": ["HSE06 single point with band energies (24 atoms, 30 k-points, bands at 8 k-points, spin-polarised): 71 s on 16 vCPUs (AMD EPYC).", "r²SCAN+U single point with independent-particle optics (24 atoms, 128 k-points, 174 bands, k·p interpolation between the k-points, spin-polarised): 1.8 min on 16 vCPUs (AMD EPYC).", "r²SCAN+U single point with independent-particle optics (24 atoms, 128 k-points, 1 k-point for the optics, 51 empty bands, spin-polarised): 84 s on 16 vCPUs (AMD EPYC).", "Together these used 70 vCPU-minutes."]}}